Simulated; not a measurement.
{"formula": "MgV4O10·4H2O", "space_group": "P-1", "property": "band gap", "method": {"name": "HSE06, without phonons or spin–orbit coupling", "program": "dft", "known_error": "In our tests on seven magnetic oxides of Ti or V, HSE06's gap was 0.9 to 2.2 eV wider than the measured one."}, "notes": ["The least direct gap is taken within one spin.", "HSE06's band edges were sought on its k-mesh, at points where the ground state's bands lie at or near their edges, and where its own levels pointed to a narrower gap. So a place that symmetry doesn't fix is usually taken from those bands, and is only rough.", "Excitations within a partly filled d shell can absorb light far below this gap.", "Coordinates of k are in the reciprocal axes of the conventional cell.", "The remaining notes are on the crystal's structure and ground state.", "r²SCAN+U can choose the wrong magnetic order, or give one to a crystal that really has none.", "A U can give moments to a compound with one d electron that really has none, as it does the metal SrVO₃, and VO₂, whose ions really pair."], "caution": "The crystal's structure or ground state is in some doubt; see the notes after the results.", "structure": {"cell": {"a": 6.292, "b": 6.467, "c": 7.958, "alpha": 85.46, "beta": 67.28, "gamma": 78.93}, "sites": [["Mg", "1a", 0, 0, 0], ["V", "2i", 0.226, 0.3388, 0.3994], ["V", "2i", 0.2756, 0.8202, 0.5328], ["O", "2i", 0.1146, 0.6279, 0.51], ["O", "2i", 0.1415, 0.282, 0.9177], ["O", "2i", 0.1735, 0.8914, 0.7448], ["O", "2i", 0.2497, 0.0331, 0.3949], ["O", "2i", 0.2777, 0.8701, 0.0687], ["O", "2i", 0.3423, 0.3857, 0.1847], ["O", "2i", 0.4324, 0.2899, 0.5314], ["H", "2i", 0.1889, 0.3562, 0.9948], ["H", "2i", 0.2498, 0.2948, 0.7928], ["H", "2i", 0.3059, 0.9236, 0.1674], ["H", "2i", 0.415, 0.7735, -0.0062]], "relaxed_in": "r²SCAN+U (U = 1 eV on V)", "starting_structure": "a calculated one from the Materials Project"}, "values": {"band_gap_eV": 3.18, "gap_type": "indirect", "valence_top_at": "zone-boundary point k = (0, 0, 0.5)", "conduction_bottom_at": "near k = (0.31, 0.41, 0.32)", "least_direct_gap_eV": 3.33, "least_direct_gap_at": "near k = (0.17, 0.17, 0.17)", "sizes_of_the_largest_moments_within_atomic_spheres_μB": {"V": 0.69}}, "ground_state": {"method": "r²SCAN+U", "program": "dft", "energy_above_hull_meV_per_atom": 0, "band_gap_eV": 1.78, "magnetic_order": "ferromagnetic", "kind_of_order_is_decided_in_this_method": false}, "notes_on_the_results": {"notes": ["Both edges belong to the majority spin.", "The remaining notes are on the crystal's structure and ground state.", "The magnetic order is undecided, since the lowest states are too close to rank with confidence.", "The gap depends on the order: in r²SCAN+U and on the same k-points, another state, with opposed spins and no net moment, has a gap that is 0.21 eV wider."]}, "run_times": {"this_property": ["HSE06 single point with band energies (27 atoms, 36 k-points, bands at 8 k-points, spin-polarised): 67 s on 16 vCPUs (AMD EPYC)."]}}